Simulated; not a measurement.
{"formula": "MgNb4VO12", "space_group": "P1", "property": "orbital make-up of the electronic states", "method": {"name": "r²SCAN+U (U = 1 eV on V), with Löwdin's projections of the states", "program": "our DFT code", "known_error": "In our tests on eleven compounds of Cr to Ni, VASP's U, which acts on other orbitals than our DFT code's, gave the d states 1 to 9 points more of the valence edge, in one made the lowest empty state another band's, and moved the d states' centre up by up to 0.4 eV and the anion's p down by up to 0.6 in the five where those were compared, while another choice of orbitals often changes a share by 10 to 60% of itself."}, "notes": ["Our DFT code projects the states on free atoms' orbitals, made orthogonal by Löwdin's method, and our own script averages over energy, so counts and shares are approximate.", "A shell's centre is the mean energy of the middle 80% of its filled states, over all its element's atoms, and its marks are the means around their 10% and 90% points. Its count includes its share of the bonds, so a formally empty shell has one too.", "What a shell has below the lowest energy that is counted, as in the 2s bands of N, O and F, is left out, so its count can be short.", "Energies are from the valence-band top, and states are counted down to −12 eV. A shell may have gaps between its marks, so its centre is a mean and needn't be a level. Weight in a distant band can pull a mark far out, and the centre too.", "The U lowers the filled states of the shell that it acts on and raises the empty ones, so these figures depend on its size.", "The shares of the highest filled and the lowest empty state are means over any states that are degenerate with them. Those within 0.3 eV can differ, since a flatter band nearby can outweigh that state.", "The rest of the states lies in shells that aren't named, such as most elements' outer s, or in no orbital, as between the atoms. Most metals' empty p shells aren't projected on, so their neighbours' counts and shares take in part of that weight.", "The remaining notes are on the crystal's structure and ground state.", "In our tests on oxides, the gap in r²SCAN with a U missed measured ones by 0.5 eV on average, and was about as often too wide as too narrow.", "r²SCAN+U can choose the wrong magnetic order, or give one to a crystal that really has none."], "caution": "The crystal's structure or ground state is in some doubt; see the notes after the results.", "values": {"filled_shells": {"Nb 4d": {"electrons_per_atom": 2.5, "centre_eV": -5.87, "lower_mark_eV": -7.4, "upper_mark_eV": -3.5}, "V 3d": {"electrons_per_atom": 3.4, "centre_eV": -1.37, "lower_mark_eV": -5.8, "upper_mark_eV": 0.0}, "O 2p": {"electrons_per_atom": 4.9, "centre_eV": -4.61, "lower_mark_eV": -6.9, "upper_mark_eV": -2.8}}, "shares_within_0.3_eV_of_the_valence_band_top_percent": {"V 3d": 74, "O 2p": 15, "Nb 4d": 10, "the rest": 2}, "shares_within_0.3_eV_of_the_conduction_band_bottom_percent": {"Nb 4d": 80, "O 2p": 14, "V 3d": 4, "the rest": 3}, "shares_of_the_highest_filled_state_percent": {"V 3d": 73, "O 2p": 17, "Nb 4d": 9, "the rest": 1}, "shares_of_the_lowest_empty_state_percent": {"Nb 4d": 83, "O 2p": 12, "V 3d": 3, "the rest": 1}}, "structure": {"cell": {"a": 5.194, "b": 5.596, "c": 7.556, "alpha": 94.47, "beta": 90.79, "gamma": 89.82}, "sites": [["Mg", "1a", -0.005, -0.011, 0.0053], ["Nb", "1a", 0.0103, 0.5764, 0.2075], ["Nb", "1a", -0.0251, 0.579, 0.7003], ["Nb", "1a", 0.4682, 0.1145, 0.7328], ["Nb", "1a", 0.5111, 0.1215, 0.2251], ["V", "1a", 0.4977, 0.7289, 0.4117], ["O", "1a", 0.1362, 0.5939, 0.4658], ["O", "1a", 0.1709, 0.2676, 0.1471], ["O", "1a", 0.1925, 0.9117, 0.7869], ["O", "1a", 0.2881, 0.8021, 0.1793], ["O", "1a", 0.3004, 0.3995, 0.7739], ["O", "1a", 0.4033, 0.0866, 0.4721], ["O", "1a", 0.6336, 0.1037, 0.9782], ["O", "1a", 0.6764, 0.4243, 0.2892], ["O", "1a", 0.6931, 0.786, 0.6509], ["O", "1a", 0.7896, 0.8929, 0.2644], ["O", "1a", 0.8012, 0.2966, 0.6753], ["O", "1a", 0.9099, 0.6243, 0.9702]], "relaxed_in": "r²SCAN+U (U = 1 eV on V)", "starting_structure": "a calculated one from the Materials Project"}, "ground_state": {"method": "r²SCAN+U", "program": "our DFT code", "energy_above_hull_meV_per_atom": 98, "magnetic_order": "antiferromagnetic"}, "notes_on_the_results": {"notes": ["The remaining notes are on the crystal's structure and ground state.", "Another structure of this formula, one from the Materials Project in space group P1 too but with its atoms arranged differently, lies 33 meV per atom below the crystal.", "The electrons with a U may settle in several states, and this is the lowest that a search found in this cell."]}, "run_times": {"this_property": ["Our DFT code, r²SCAN+U single point with density of states (36 atoms, 4×4×4 k-mesh, 8×8×8 k-mesh for the density of states, spin-polarised): 11 min on 16 vCPUs (Intel Xeon)."]}}